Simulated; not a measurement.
{"film": "HfSi", "face": "HfSi(210)", "precursor": "Hf(N(CH3)2)4", "co_reactants": ["SiH4"], "about": "A calculated cycle of thermal atomic layer deposition (ALD), in growth on one face of the film itself, so it says nothing of nucleation on another material. Its values are calculated, and use a measurement only where they say so. The precursor and the process may never have been tried, and volatility wasn't calculated. * marks an adsorbed species, (g) a gas and (s) a solid. Formulas show which atoms are joined, and no multiple bonds.", "caveat": "In rev-vdW-DF2's tests of this slab with Cl, CO and an adatom, a finer k-mesh than the energies' moved an energy of adsorption by up to 0.004 eV (0.2%), a wider cell (where the site was the same) by 0.009 eV (0.5%), and more held layers by 0.07 eV (4.1%), where the percentages are of those energies' mean size.", "series": ["Thermal ALD on HfSi(210) with SiH4, in which the metal's precursor changes", "Thermal ALD on HfSi(210) from Hf(N(CH3)2)4, in which the co-reactant changes", "Thermal ALD from Hf(N(CH3)2)4 and SiH4, in which the film or its face changes"], "conditions": "Hf(N(CH3)2)4 at 10 Pa for 2 s, then SiH4 at 100 Pa for 10 s, each followed by 5 s in vacuum.", "method": {"slab": "The slab was cut from the crystal at rev-vdW-DF2's lattice (a = 6.878, b = 3.778, c = 5.234 Å), and is 6.0 Å thick, with its lowest 42% of atoms held and Si outermost. In rev-vdW-DF2 it had the lowest surface energy of 39 endings of 9 low-index faces that aren't polar, each in its smallest cell, at chemical potentials midway between those of the film's equilibria with its two neighbouring solids.", "dft": "Plane-wave PAW DFT in our DFT code. Each adsorbed fragment and each step was calculated alone on a slab about 11 to 14 Å wide. Learned potentials proposed poses and paths, and rev-vdW-DF2 gave the structures and the adsorbates' harmonic vibrations. r²SCAN+rVV10, optB88-vdW and RPBE are single points on those. optB88-vdW is close kin to rev-vdW-DF2, so their agreement shows little. RPBE has no dispersion, and can leave a molecule unbound on those structures, which acts as a false barrier to its landing, so its kinetics means little for bulky precursors.", "network": "The steps were listed by rule: the loss of each ligand, the scissions of small fragments, chosen transfers of H and of ligands, and the ways to volatile products. A step outside that list may be faster. A metal complex or silane that any of our cycles doses is taken only in the pose in which it lands, even where a step makes it on the face. Some have a form that is lower by 0.2 to about 2 eV, so such a step can be far too slow. A larger ligand breaks down only by the one or two routes that a rough search with the learned potential PET-MAD found easiest, and takes H in one order. That choice matters: for one Ru precursor, adding other cycles' carbon fragments cut the growth 7 to 600 times, and the precursor's own deposition thousands of times.", "rates": "Harmonic transition-state theory, on the adsorbates' own modes less a saddle's lowest, with those under 50 cm⁻¹ raised to that, and ideal gases with their full entropy. There's no tunnelling, and equivalent paths count once. Diffusion and a molecule's landing in its adsorbed state are assumed to have no barrier. An atom joins or leaves a solid, with no barrier, as a bare adatom. On a flat face a lone one usually lies well above the solid, so the last ligand may leave more easily at a real step or island. A metal atom can also do so with one of the face's O, as at a kink, and in a further run with one halogen. Either can give etching, which may or may not be real. Where DFT's layers of a compound film's own elements, or of Al or Zn, gather into islands, atoms also pass straight between those and the solids, which can speed etching as well as growth, though a step's values are a lone adatom's. Other atoms first have to leave theirs.", "simulation": "Our own mean-field rate equations, with 15 sites a nm² and nothing fitted to measurements, ran from the clean face for up to 100 cycles. Residues can go on building up for thousands, so even a growth that isn't marked as still changing may later fall, or stop. By-products never return, one with a metal, Si or B but no C or H leaves no faster than its vapour pressure in that functional allows (where it isn't also a reactant, and the calculated solids and 100 Pa of O2 can make it up; RPBE's is often many powers of ten above the others', and can give false etching), and the face keeps its structure. In a cycle, residues stay on top and block the face, and a solid that their chemical potentials favour is only noted. The precursor was also run by itself, on the steps that all its cycles on this face share, and once more with its metal's carbides, nitrides, oxides and phosphides free to grow and one atomic layer of the film within reach. Any carbon of its own can also become graphite, with no barrier, in a third such run, and in no other. In those three its own O, and its N except on a nitride, are crowded as its other fragments are. No other solid has a surface of its own, so the model can miss the growth of an oxide that ends a real window. The cycles ended sooner only where they repeated exactly, or were very slow to integrate. Any others are marked as still changing if their deposit varied by over 5% plus 0.005 atoms a nm² in the last 30, unless they swing. A swing's mean can depend on the time steps. The metal and each calculated compound of the film's two elements can grow, with no barrier to nucleation or to mixing, though a bare metal atom reaches a compound only through its pure solid, and one atomic layer of the earlier film can react in each cycle, or in the whole of a reactant's run by itself. Many windows rest on that depth. Si or B that nothing takes up stays adsorbed, so its dose limits itself by assumption. Bare foreign adatoms that are under 1e-20 a site name no solid, unless the face also holds islands of them, or bare carbon chains.", "crowding": "A fragment's binding weakens as in DFT's layers of it, or of one with the same two or more atoms other than H, and steeply beyond the densest, which a small cell can make too sharp for a large ligand. Any other, and NH3, is raised by the layer's spreading pressure times its van der Waals footprint, and if it's volatile by at most its binding. Any attraction in DFT's layers is left out, unless single atoms gather into islands. A gas with a calculated vapour pressure counts as volatile above 1e-4 Pa, a sharp switch that can itself start or stop the growth. Only this cycle's own layers lend their curves, so another cycle on this face may crowd the same fragment differently. A molecule that may lie on top of the layer takes almost no room, so one that evaporates slowly can pile up past a layer. A metal complex's saddle is raised as its reactants are, and any other by the mean of its two sides. There are no hydrogen bonds between unlike species, so NH3 and H2O are hindered too much. In 5678 of our rev-vdW-DF2 calculations of a fragment or a saddle in a layer of another, made after this rule was chosen, the mean rise was 0.52 eV, and 0.80 eV by this rule, whose mean error was 0.50 eV (77% of the rises' mean size). 40% of those layers were of O, CO, Cl or F, and 75% on pure metals. A full layer can jam, since a step's products need their whole size in it, which can give a false lack of growth. Growth can be very sensitive to those sizes: making one residue 7% smaller cut one cycle's a hundredfold, and giving fragments that differ only in H their own sizes, in place of one, moved some onsets by over 200 K, in several functionals alike. The model also assumes that H crowds only H, that bare metal atoms crowd only each other, that a co-reactant's own O, N, halogen, Si, B, Al or Zn species crowd only each other (but for O beside a halide or oxide precursor), and that all the rest crowd each other. In DFT's layers those groups do crowd each other. The assumption stands in for a real layer's defects and for reactions on top of it, so the groups' amounts can add up to more than a real face holds. One further run has a single group. Where a layer was calculated in two cells, and its lone fragment binds more strongly in the wider one than in the narrower, that gain is left out, as is any smaller repulsion."}, "checks_against_measurements": ["This model missed our pass mark against published processes (70% of each outcome right, and temperatures within 50 K, better than guessing their median and 75% in order). So did an earlier version, whose cases guided its changes. It ran at its own doses, on flat faces, and is fitted to no case, but wasn't built blind to any. Growth counted, self-limited or not, at any temperature that the paper tried, unless one foreign solid stayed favoured. The figures are rev-vdW-DF2's. Its new cases are too few for a pass. Of 6 processes that grew the metal, it grew it in 3, but all of those are just old cases with one more dose. In 6 that grew an oxide or a nitride, it grew no metal, but nothing else either. For 7 precursors, its temperatures of decomposition were a mean 219 K from the published ones (42% of the absolute temperature; +162 K with its sign), or 120 K (23%; +40 K) if their carbon can become graphite, against 85 K for guessing their median. Many of the published ones are only upper bounds, and one is disputed. On the old cases, which are no test of the changes, it grew the metal in 19 of the 24 that did (RPBE in 4, and rev-vdW-DF2 in 2 if every adsorbate crowds every other), and wrongly in 3 of the 11 that didn't. It was off by 78 K (16%; +58 K) in 18 lowest reported temperatures of growth, against 47 K for guessing, and by 267 K (50%; +255 K) in 8 of decomposition, or 126 K (24%; +37 K) with graphite, against 86 K. Temperatures outside 50 to 650 °C count as those ends, and without graphite 9 of the 15 precursors didn't decompose below 650 °C. Most of the processes that grew the metal burn the ligands of Ru, Rh or Ir, and none confirms the model's growth from a chloride, or of a silicide or an aluminide.", "The model also missed our pass mark on published processes for Co, Cu, Ni, Pt, W and four nitrides, with no silicide or aluminide among them. They were listed beforehand, but the model was then changed after runs on closely related cycles, and a few weren't calculated. In rev-vdW-DF2 it grew the metal in 13 of 15 that did (7 if every adsorbate crowds every other, and 4 in RPBE), though two of those were only a Cu precursor's own decomposition. The count stayed at 13 until more of nitrogen's steps were added, which made it 14, but that came after these results had been seen, so the gain is no test. It grew the metal in just 2 of 12 more that had been set aside as poorer tests. It grew a conducting nitride in 2 of 10 that did, and only from 450 °C. Of 28 that gave an oxide, another nitride or nothing, it wrongly grew the conductor in 11 (4 with that crowding), and nothing in 14. With O₂ or O₃ as the only co-reactant, all 12 processes of Co, Cu, Ni and W really gave oxides, but it gave the metal in 7. It was off by a mean 122 K (23% of the absolute temperature; +89 K with its sign) in 11 lowest reported temperatures of growth, most of all on the nitrides, against 79 K for guessing their median. In 11 temperatures of decomposition, many only bounds and none on Cu or Ni, it was off by 264 K (51%; +264 K), or 135 K (26%; +84 K) with graphite, against 66 K. Those figures count as 650 °C the 2 that didn't grow below that, and the 7 that didn't decompose (1 with graphite).", "Against the tabulated enthalpies of 26 whole reactions of 12 precursors (halides, carbonyls and RuO₄), for each molecule of precursor, the mean absolute error was 1.57 eV (47% of the mean size) in rev-vdW-DF2, 1.59 (47%) in r²SCAN+rVV10, 1.94 (57%) in optB88-vdW and 1.76 (52%) in RPBE. Every one was too far uphill in every method, so the methods' spread doesn't show this error. VASP repeated three of them in all but RPBE, and was a further 0.05 to 0.36 eV uphill (2% to 13% of the error). In rev-vdW-DF2, 93 differences between them of over 0.3 eV (5.1 on average) were 15% off, and 95% had the right sign. So rev-vdW-DF2 missed our pass mark (0.5 eV and 15%). For 3 that burn two precursors' ligands, the mean absolute error was 5.53 eV (8.9% of the mean size) in rev-vdW-DF2, 4.46 (7.1%) in r²SCAN+rVV10, 5.67 (9.1%) in optB88-vdW and 4.88 (7.8%) in RPBE. So rev-vdW-DF2 missed our pass mark (the same).", "Against 15 barriers of small molecules on Ru, Rh, Ir and NiAl, derived from measurements (three are those of functionals that match molecular beams, one of them RPBE), the mean absolute error was 0.41 eV (46% of the mean size) in rev-vdW-DF2, 0.50 (55%) in r²SCAN+rVV10, 0.35 (39%) in optB88-vdW and 0.16 (18%) in RPBE. On average rev-vdW-DF2 put the 7 from the gas 0.56 eV (77%) too low, the 5 splittings on the surface 0.29 eV (31%) too low and the 3 recombinations 0.28 eV (22%) too high. In rev-vdW-DF2, 29 differences between them of over 0.2 eV (0.87 on average) were 58% off, and 86% had the right sign. So rev-vdW-DF2 missed our pass mark (0.2 eV and 25%, with differences under 50% off and 85% right in sign). RPBE met it. Trends between faces are barely tested. No measured case had a halogen, a precursor or a large ligand, or was on Mo or a silicide.", "Against 9 binding energies of H, O and small molecules on Ru, Rh and Ir, derived from measurements, the mean absolute error was 0.33 eV (29% of the mean size) in rev-vdW-DF2, 0.49 (43%) in r²SCAN+rVV10, 0.33 (29%) in optB88-vdW and 0.29 (25%) in RPBE. In rev-vdW-DF2, all of them were too strong. RPBE's error is mostly that of NH₃ and two alkanes, which it binds too weakly or not at all. In rev-vdW-DF2, 7 differences between them of over 0.2 eV (0.61 on average) were 25% off, and 100% had the right sign. So rev-vdW-DF2 missed our pass mark (0.2 eV and 25%, with differences under 50% off and 85% right in sign). Trends between faces are barely tested. No measured case had a halogen, a precursor or a large ligand, or was on Mo or a compound."], "this_network": {"fragments": 55, "steps": {"with a saddle": 86, "with no saddle on their lowest proposed path": 1, "with an estimated top": 1}, "layers": 16}, "how_steps_are_given": "Each functional's list is the reaction energy and the barrier (electronic, in eV), and log10 of the rate constant per second at 200, 300 and 400 °C. All are for the bare face, and count from reactants that lie apart, so crowding changes them. A rate is the constant times each reactant's coverage, and a landing's is for one site at its dose's pressure. The bonds and the prefactor are rev-vdW-DF2's, and the prefactor goes with the electronic barrier at 300 °C. The lists of fastest steps rank only scissions, chosen transfers and desorption, and not additions or most other reverse steps, which may be faster.", "cycle": {"simulation": "rev-vdW-DF2's at 250 °C", "outcome": "unlimited growth, off the film's composition, with solid C favoured; the precursor by itself deposits more if its residues can form HfC", "its last cycle's balance for each Hf atom, to two figures, without traces but with side reactions, which an endless supply of gas can make huge": "0.99 Hf(N(CH3)2)4(g) + 2 SiH4(g) → 0.99 HfSi2(s) + 3.9 CH3NCH2(g) + 0.091 HCN(g) + 6.2 H2(g)", "route": "One closed route along that cycle's net flows, for one unit of HfSi2. Others run beside it, so its net reaction needn't be the balance.", "net": {"reaction": "Hf(N(CH3)2)4(g) + 2 SiH4(g) → HfSi2(s) + 4 CH3NCH2(g) + 6 H2(g)", "electronic energy, and free energy at 200, 300 and 400 °C with each gas at 1 bar, in eV": {"rev-vdW-DF2": [4.57, -0.47, -1.35, -2.25], "r²SCAN+rVV10": [5.22, 0.19, -0.7, -1.6], "optB88-vdW": [5.02, -0.02, -0.9, -1.8], "RPBE": [4.16, -0.87, -1.76, -2.65]}, "agreement": "The functionals agree on the sign at 300 °C, where they differ by up to 1.06 eV, or 90% of its mean size."}, "doses": [{"dose": "Hf(N(CH3)2)4", "sum": "Hf(N(CH3)2)4(g) → Hf(CH3NCH2)(N(CH3)2)* + 2 CH3NCH2(g) + 3/2 H2(g)", "steps": [{"step": "Hf(N(CH3)2)4(g) → Hf(N(CH3)2)4*", "rev-vdW-DF2": [-2.79, 0.0, 3.6, 3.6, 3.6], "r²SCAN+rVV10": [-3.09, 0.0, 3.6, 3.6, 3.6], "optB88-vdW": [-2.88, 0.0, 3.6, 3.6, 3.6], "RPBE": [0.2, 0.2, -10.2, -9.6, -9.1]}, {"step": "Hf(N(CH3)2)4* → Hf(N(CH3)2)3* + N(CH3)2*", "rev-vdW-DF2": [-0.46, 8.5, 9.3, 9.9], "r²SCAN+rVV10": [-0.4, 8.0, 8.9, 9.5], "optB88-vdW": [-0.47, 8.5, 9.3, 9.8], "RPBE": [-1.03, 0.25, 10.5, 11.0, 11.3], "bonds_at_the_saddle": "Hf–N 3.17 Å", "log10_prefactor": 13.1}, {"step": "Hf(N(CH3)2)3* → Hf(N(CH3)2)2* + N(CH3)2*", "rev-vdW-DF2": [0.84, 1.38, -0.5, 2.0, 3.8], "r²SCAN+rVV10": [0.99, 1.57, -2.6, 0.3, 2.4], "optB88-vdW": [0.89, 1.34, -0.1, 2.4, 4.1], "RPBE": [0.78, 1.11, 2.3, 4.4, 5.8], "bonds_at_the_saddle": "Hf–N 3.79 Å", "log10_prefactor": 14.1}, {"step": "Hf(N(CH3)2)2* → Hf(CH3NCH2)(N(CH3)2)* + H*", "rev-vdW-DF2": [0.06, 0.65, 7.2, 8.2, 8.9], "r²SCAN+rVV10": [0.03, 0.69, 6.7, 7.8, 8.5], "optB88-vdW": [0.06, 0.69, 6.8, 7.8, 8.6], "RPBE": [0.14, 0.75, 6.1, 7.3, 8.1], "bonds_at_the_saddle": "C–H 1.56 Å", "log10_prefactor": 13.9}, {"step": "N(CH3)2* → CH3NCH2* + H*", "times": "2", "rev-vdW-DF2": [0.18, 0.87, 4.3, 5.6, 6.6], "r²SCAN+rVV10": [0.19, 0.95, 3.5, 5.0, 6.0], "optB88-vdW": [0.33, 0.95, 3.4, 4.9, 6.0], "RPBE": [0.66, 1.19, 0.9, 2.8, 4.2], "bonds_at_the_saddle": "C–H 1.74 Å", "log10_prefactor": 13.3}, {"step": "CH3NCH2* → CH3NCH2(g)", "times": "2", "rev-vdW-DF2": [1.7, 1.7, 0.5, 3.5, 5.6], "r²SCAN+rVV10": [1.79, 1.79, -0.5, 2.7, 4.9], "optB88-vdW": [1.64, 1.64, 1.0, 4.0, 6.0], "RPBE": [0.64, 0.64, 11.8, 12.8, 13.1], "log10_prefactor": 18.4}, {"step": "2 H* → H2*", "times": "3/2", "rev-vdW-DF2": [0.09, 0.67, 6.5, 7.7, 8.6], "r²SCAN+rVV10": [0.1, 0.71, 6.1, 7.4, 8.3], "optB88-vdW": [0.05, 0.66, 6.6, 7.8, 8.6], "RPBE": [-0.03, 0.62, 7.1, 8.2, 9.0], "bonds_at_the_saddle": "H–H 1.29 Å", "log10_prefactor": 13.6}, {"step": "H2* → H2(g)", "times": "3/2", "rev-vdW-DF2": [0.38, 0.38, 11.0, 11.6, 11.9], "r²SCAN+rVV10": [10.4, 11.1, 11.5], "optB88-vdW": [0.37, 0.37, 11.2, 11.7, 12.1], "RPBE": [0.18, 0.18, 13.0, 13.1, 13.1], "log10_prefactor": 14.9}]}, {"dose": "SiH4", "sum": "Hf(CH3NCH2)(N(CH3)2)* + 2 SiH4(g) → HfSi2(s) + 2 CH3NCH2(g) + 9/2 H2(g)", "steps": [{"step": "Hf(CH3NCH2)(N(CH3)2)* → Hf(N(CH3)2)* + CH3NCH2*", "rev-vdW-DF2": [1.18, 1.65, -3.5, -0.4, 1.8], "r²SCAN+rVV10": [1.4, 1.91, -6.2, -2.7, -0.2], "optB88-vdW": [1.33, 1.68, -3.8, -0.6, 1.6], "RPBE": [1.46, 1.46, -3.0, -0.3, 1.7], "bonds_at_the_saddle": "Hf–N 3.72 Å", "log10_prefactor": 14.1}, {"step": "Hf(N(CH3)2)* → Hf(CH3NCH2)* + H*", "rev-vdW-DF2": [0.21, 0.85, 6.1, 7.5, 8.5], "r²SCAN+rVV10": [0.22, 0.9, 5.6, 7.1, 8.1], "optB88-vdW": [0.23, 0.85, 6.2, 7.6, 8.5], "RPBE": [0.03, 0.59, 8.9, 9.8, 10.5], "bonds_at_the_saddle": "C–H 1.64 Å", "log10_prefactor": 15.0}, {"step": "Hf(CH3NCH2)* → Hf* + CH3NCH2*", "rev-vdW-DF2": [1.04, 1.27, -1.5, 0.9, 2.5], "r²SCAN+rVV10": [1.3, 1.51, -4.0, -1.3, 0.7], "optB88-vdW": [1.11, 1.31, -2.0, 0.5, 2.2], "RPBE": [1.51, 1.75, -6.6, -3.4, -1.1], "bonds_at_the_saddle": "Hf–N 3.95 Å", "log10_prefactor": 12.0}, {"step": "CH3NCH2* → CH3NCH2(g)", "times": "2", "values": "as above"}, {"step": "SiH4(g) → SiH4*", "times": "2", "rev-vdW-DF2": [-1.21, 0.0, 5.2, 5.1, 5.1], "r²SCAN+rVV10": [-1.31, 0.0, 5.2, 5.1, 5.1], "optB88-vdW": [-1.14, 0.0, 5.2, 5.1, 5.1], "RPBE": [-0.58, 0.0, 5.2, 5.1, 5.1]}, {"step": "SiH4* → SiH3* + H*", "times": "2", "rev-vdW-DF2": [-0.03, 0.19, 11.7, 11.9, 12.2], "r²SCAN+rVV10": [-0.05, 0.22, 11.4, 11.7, 12.0], "optB88-vdW": [0.04, 0.22, 11.4, 11.8, 12.0], "RPBE": [0.07, 0.23, 11.3, 11.7, 11.9], "bonds_at_the_saddle": "Si–H 1.89 Å", "log10_prefactor": 13.7}, {"step": "SiH3* → SiH2* + H*", "times": "2", "rev-vdW-DF2": [0.03, 0.23, 11.2, 11.6, 11.8], "r²SCAN+rVV10": [0.08, 0.27, 10.9, 11.3, 11.6], "optB88-vdW": [0.03, 0.26, 10.9, 11.3, 11.6], "RPBE": [0.07, 0.25, 11.0, 11.4, 11.6], "bonds_at_the_saddle": "Si–H 1.98 Å", "log10_prefactor": 13.6}, {"step": "SiH2* → SiH* + H*", "times": "2", "rev-vdW-DF2": [0.29, 0.57, 7.9, 8.9, 9.6], "r²SCAN+rVV10": [0.37, 0.62, 7.4, 8.5, 9.2], "optB88-vdW": [0.31, 0.6, 7.6, 8.6, 9.3], "RPBE": [0.38, 0.58, 7.8, 8.8, 9.5], "bonds_at_the_saddle": "Si–H 2.15 Å", "log10_prefactor": 13.9}, {"step": "SiH* → Si* + H*", "times": "2", "rev-vdW-DF2": [-0.11, 0.29, 10.8, 11.2, 11.5], "r²SCAN+rVV10": [-0.16, 0.29, 10.7, 11.1, 11.5], "optB88-vdW": [-0.02, 0.39, 9.7, 10.3, 10.8], "RPBE": [-0.07, 0.35, 10.1, 10.7, 11.1], "bonds_at_the_saddle": "Si–H 1.92 Å", "log10_prefactor": 13.7}, {"step": "2 H* → H2*", "times": "9/2", "values": "as above"}, {"step": "H2* → H2(g)", "times": "9/2", "values": "as above"}, {"step": "Hf* → Hf(s)", "reaction_energy_eV": {"rev-vdW-DF2": -1.46, "r²SCAN+rVV10": -1.71, "optB88-vdW": -1.49, "RPBE": -1.51}}, {"step": "1/2 Hf(s) + Si* → 1/2 HfSi2(s)", "times": "2", "reaction_energy_eV": {"rev-vdW-DF2": -0.97, "r²SCAN+rVV10": -1.07, "optB88-vdW": -0.96, "RPBE": -0.96}}]}]}, "competing_reactions": {"fastest_steps_of_each_reactant_and_ligand": {"Hf(N(CH3)2)4*": [{"step": "Hf(N(CH3)2)4* → Hf(N(CH3)2)3* + N(CH3)2*", "values": "as above"}, {"step": "Hf(N(CH3)2)4* → Hf(CH3NCH2)(N(CH3)2)3* + H*", "rev-vdW-DF2": [-0.2, 0.86, 5.5, 6.8, 7.8], "r²SCAN+rVV10": [-0.17, 0.94, 4.6, 6.1, 7.1], "optB88-vdW": [-0.14, 0.92, 4.9, 6.3, 7.3], "RPBE": [-0.02, 0.94, 4.7, 6.1, 7.2], "bonds_at_the_saddle": "C–H 1.65 Å", "log10_prefactor": 14.4}, {"step": "Hf(N(CH3)2)4* + H* → Hf(N(CH3)2)3* + HN(CH3)2*", "note": "Its top is the highest of several saddles.", "rev-vdW-DF2": [-0.87, 1.03, 2.1, 4.0, 5.4], "r²SCAN+rVV10": [-0.91, 1.09, 1.5, 3.6, 5.0], "optB88-vdW": [-0.85, 1.07, 1.7, 3.7, 5.1], "RPBE": [-1.49, 0.96, 2.8, 4.6, 5.9], "bonds_at_the_saddle": "Hf–N 2.37 Å, N–H 1.42 Å", "log10_prefactor": 13.1}, {"step": "Hf(N(CH3)2)4* → Hf(N(CH3)2)4(g)", "rev-vdW-DF2": [2.79, 2.79, -5.1, -0.1, 3.4], "r²SCAN+rVV10": [3.09, 3.09, -8.2, -2.7, 1.2], "optB88-vdW": [2.88, 2.88, -6.0, -0.8, 2.8], "RPBE": [-0.2, 0.0, 13.0, 13.1, 13.1], "log10_prefactor": 24.5}], "SiH4*": [{"step": "SiH4* → SiH3* + H*", "values": "as above"}, {"step": "SiH4* → SiH4(g)", "rev-vdW-DF2": [1.21, 1.21, 3.8, 5.9, 7.4], "r²SCAN+rVV10": [1.31, 1.31, 2.8, 5.1, 6.7], "optB88-vdW": [1.14, 1.14, 4.6, 6.6, 8.0], "RPBE": [0.58, 0.58, 10.5, 11.5, 12.1], "log10_prefactor": 16.6}], "N(CH3)2*": [{"step": "N(CH3)2* → CH3NCH2* + H*", "values": "as above"}]}, "the_precursor_alone": {"about": "One dose and purge of the precursor on the clean face at 400 °C, in rev-vdW-DF2's simulation.", "gases_given_off_less_taken_up_per_nm2": {"H2(g)": 16, "CH3NCH2(g)": 8.3, "Hf(N(CH3)2)4(g)": -3.2, "HCN(g)": 2.5, "HN(CH3)2(g)": 0.074, "C2H2(g)": 0.025}, "left_on_each_nm2": {"C2*": 3.3, "N*": 2.1}, "one_of_its_routes": "2 HfSi(s) + Hf(N(CH3)2)4(g) → Hf3Si2(s) + 4 CH3NCH2(g) + 2 H2(g)", "steps": [{"step": "Hf(N(CH3)2)4(g) → Hf(N(CH3)2)4*", "values": "as above"}, {"step": "Hf(N(CH3)2)4* → Hf(N(CH3)2)3* + N(CH3)2*", "values": "as above"}, {"step": "Hf(N(CH3)2)3* → Hf(N(CH3)2)2* + N(CH3)2*", "values": "as above"}, {"step": "Hf(N(CH3)2)2* → Hf(CH3NCH2)(N(CH3)2)* + H*", "values": "as above"}, {"step": "Hf(CH3NCH2)(N(CH3)2)* → Hf(N(CH3)2)* + CH3NCH2*", "values": "as above"}, {"step": "Hf(N(CH3)2)* → Hf(CH3NCH2)* + H*", "values": "as above"}, {"step": "Hf(CH3NCH2)* → Hf* + CH3NCH2*", "values": "as above"}, {"step": "N(CH3)2* → CH3NCH2* + H*", "times": "2", "values": "as above"}, {"step": "CH3NCH2* → CH3NCH2(g)", "times": "4", "values": "as above"}, {"step": "2 H* → H2*", "times": "2", "values": "as above"}, {"step": "H2* → H2(g)", "times": "2", "values": "as above"}, {"step": "Hf* → Hf(s)", "values": "as above"}, {"step": "3 HfSi(s) → Hf3Si2(s) + Si*", "times": "2/3", "reaction_energy_eV": {"rev-vdW-DF2": 1.0, "r²SCAN+rVV10": 1.15, "optB88-vdW": 0.97, "RPBE": 1.0}}, {"step": "1/2 Hf(s) + Si* → 1/2 HfSi2(s)", "times": "2", "values": "as above"}, {"step": "3/4 HfSi2(s) → 1/4 Hf3Si2(s) + Si*", "times": "4/3", "reaction_energy_eV": {"rev-vdW-DF2": 0.41, "r²SCAN+rVV10": 0.43, "optB88-vdW": 0.4, "RPBE": 0.39}}]}, "by_thermodynamics": {"about": "Each reactant's most favourable overall reaction by itself or with the film, whatever its rate, among the calculated solids and this network's gases, by rev-vdW-DF2's free energy at 300 °C.", "Hf(N(CH3)2)4": {"reaction": "22 HfSi(s) + Hf(N(CH3)2)4(g) → 11 HfSi2(s) + 8 HfC(s) + 4 HfN(s) + 12 H2(g)", "electronic energy, and free energy at 200, 300 and 400 °C with each gas at 1 bar, in eV": {"rev-vdW-DF2": [-8.68, -17.32, -18.51, -19.75], "r²SCAN+rVV10": [-7.65, -16.3, -17.49, -18.73], "optB88-vdW": [-9.53, -18.18, -19.36, -20.61], "RPBE": [-3.01, -11.66, -12.85, -14.09]}, "agreement": "The functionals agree on the sign at 300 °C, where they differ by up to 6.51 eV, or 38% of its mean size."}, "SiH4": {"reaction": "HfSi(s) + SiH4(g) → HfSi2(s) + 2 H2(g)", "electronic energy, and free energy at 200, 300 and 400 °C with each gas at 1 bar, in eV": {"rev-vdW-DF2": [-0.3, -0.83, -0.92, -1.03], "r²SCAN+rVV10": [-0.18, -0.71, -0.81, -0.91], "optB88-vdW": [-0.16, -0.69, -0.79, -0.89], "RPBE": [-0.02, -0.55, -0.64, -0.74]}, "agreement": "The functionals agree on the sign at 300 °C, where they differ by up to 0.28 eV, or 35% of its mean size."}}, "decomposition_in_the_gas": {"method": "Single points in Gaussian bases in our DFT code, on PBE0-D3(BJ) structures, for the single steps that a search with the learned potential OrbMol-v2 found likeliest. Saddles have transition-state theory's rates, and bonds that break without one a ceiling, from rejoining at every collision. The rates are for 10 Pa of the vapour in 100 Pa of N2, and are forward ones alone, so less is lost where the products rejoin. Surfaces, chains and routes of several steps aren't counted, and can be far faster. Against 5 measured rates of silanes' and aluminium alkyls' eliminations at high pressure, the rates were off by a mean factor of 18.1 in ωB97M-V, 19.8 in PBE0-D3(BJ) and 86.0 in r²SCAN-D4. As free-energy barriers, in ωB97M-V, 8 differences between them of over 0.2 eV (0.68 on average) were 29% off, and 100% had the right sign. So ωB97M-V missed our pass mark (tenfold, with differences under 50% off and 85% right in sign). No transition metal's rate was checked, nor the slowing at low pressure. These rates aren't in the simulation.", "Hf(N(CH3)2)4": {"fastest_at_400_°C": "Hf(N(CH3)2)4 → HfH(N(CH3)2)3 + CH3NCH2", "log10 of the calculated channels' forward rate per second at 200, 300 and 400 °C": {"ωB97M-V": [-6.4, -2.9, -0.3], "PBE0-D3(BJ)": [-7.8, -3.7, -0.5], "r²SCAN-D4": [-6.8, -3.3, -0.6], "ωB97M(2)": [-6.7, -3.2, -0.6]}}, "SiH4": {"fastest_at_400_°C": "SiH4 → SiH2 + H2", "doubts": ["This molecule is one of the check's. At 837 °C and high pressure, ωB97M-V's rate for single molecules is 7.4 times too slow."], "log10 of the calculated channels' forward rate per second at 200, 300 and 400 °C": {"ωB97M-V": [-13.9, -9.4, -6.3], "PBE0-D3(BJ)": [-14.8, -10.2, -6.9], "r²SCAN-D4": [-15.2, -10.5, -7.2], "ωB97M(2)": [-14.9, -10.2, -7.0], "CCSD(T)": [-14.4, -9.8, -6.7]}}}}, "simulated_growth": {"about": "Simulated every 25 °C. Growth is the metal's atoms a nm² in the last cycle, and counts from 0.15. It's unlimited, as in chemical vapour deposition, if it's over 30 or if a dose of the precursor by itself still deposits over a quarter as much after 200 to 1,900 s of it, on the shared steps, which lack any traps or routes that this cycle's add. That deposit may then still be changing, by tenfold or more. What one reactant deposits otherwise is named at about that share, and etching is a net loss of the metal. Such rates assume an endless supply of gas. Self-limited growth needn't be saturated, since the cycle may clear the residues that stop a reactant by itself. A window is where growth is self-limited, the metal's share of the deposit is within 9 at.% of the film's, the precursor doesn't go on depositing with its residues, and no foreign solid is named. One is named only if it's favoured at the end of every dose (in unlimited growth, of the precursor's), among the elements and the incomplete set of compounds, nearly all binary, that were calculated. The face also has to hold over one atom a nm² of each of its foreign elements, even if only in whole ligands, so a solid may be favoured within a window too. Of several, the one that gains most for each of its atoms is named, though another may be more stable. All four functionals put every checked deposition from a halide, a carbonyl or RuO4 too far uphill, by about half of its enthalpy's mean size, so a lack of growth, or etching, may be false even where they agree.", "doubt": "Any metal from the precursor by itself grows at this compound face's rates, though it would soon cover the face, so such growth may be false. The precursor's carbon has no sink in the model's main runs, so any that stays shuts the face, and limits the growth by assumption. A lack of deposition by the precursor alone, or a window's upper end, is therefore no sign that it's stable. In the other limit, if its carbon can also become graphite with no barrier, which may be too easy, the precursor alone first goes on depositing at 250 °C in rev-vdW-DF2. Only bare C atoms and chains become graphite, so any other fragments can jam the face, and delay that by over 100 K.", "rev-vdW-DF2": {"outcomes": {"50 to 200 °C": "no growth of HfSi, with solid SiC favoured", "225 °C": "no growth of HfSi, with solid C favoured", "250 °C": "unlimited growth, off the film's composition, with solid C favoured; the precursor by itself deposits more if its residues can form HfC", "275 °C": "no growth of HfSi, with solid C favoured; the precursor by itself deposits more if its residues can form HfC", "300 to 325 °C": "no growth of HfSi, with solid C favoured", "350 °C": "no growth of HfSi, with solid C favoured; the precursor by itself deposits more if its residues can form HfC", "375 to 450 °C": "no growth of HfSi, with solid C favoured", "475 to 650 °C": "no growth of HfSi, with solid SiC favoured"}, "°C": [100, 150, 200, 250, 300, 350, 400], "Hf in a cycle": [0, 0, 0.014, 0.2, 0.054, 0.025, 0.019], "Si in a cycle": [0, 0, 0.028, 0.4, 0.11, 0.049, 0.038], "Hf from the precursor alone, with no sink for its carbon": [0, 0, 0, 0.14, 0.027, 0.02, 0.011], "the same if its residues can form solids": [0, 0, 0, 0.2, 0.12, 0.23, 0.027], "Hf from the precursor alone, if its residues can form solids, and its carbon graphite, with no barrier": [0, 0, 0, 0.21, 3.3, 24, 200], "still_changing_in_the_last_cycle": "250 to 300 and 425 to 475 °C", "earlier_cycles_that_did_grow_where_the_last_doesn't,_if_ten_or_more": {"275 °C": 20}, "C left in broken ligands by its first dose": [1.4, 1.1, 3.7, 4.4, 6.0, 6.6, 6.6], "at_225_°C_where_the_cycles_give_no_growth": {"left_on_each_nm2": {"Si*": 15, "Hf(CH3NCH2)(N(CH3)2)*": 1.7, "C2*": 0.75}, "most_limiting_step": "Hf(CH3NCH2)(N(CH3)2)* → Hf(N(CH3)2)* + CH3NCH2*, in the dose and purge of SiH4. Its barrier on the bare face is 1.65 eV. Made ten times faster both ways, it raises the growth a few cycles later from 0.099 to 0.41, the most of 14 tried that pile up no residue. Over the last 20 of 200 more cycles the mean growth is 0.3 with that haste, and 0.09 without."}}, "r²SCAN+rVV10": {"outcomes": {"50 to 275 °C": "no growth of HfSi, with solid SiC favoured", "300 to 350 °C": "no growth of HfSi, with solid C favoured", "375 to 450 °C": "no growth of HfSi, with solid SiC favoured", "475 to 525 °C": "no growth of HfSi, with solid C favoured", "550 to 650 °C": "no growth of HfSi, with solid SiC favoured"}, "°C": [100, 150, 200, 250, 300, 350, 400], "Hf in a cycle": [0, 0, 0, 0, 0.078, 0.047, 0.024], "Si in a cycle": [0, 0, 0, 0, 0.15, 0.093, 0.047], "Hf from the precursor alone, with no sink for its carbon": [0, 0, 0, 0, 0.03, 0.022, 0.021], "the same if its residues can form solids": [0, 0, 0, 0, 0.03, 0.1, 0.044], "Hf from the precursor alone, if its residues can form solids, and its carbon graphite, with no barrier": [0, 0, 0, 0, 0.031, 0.53, 4.4], "still_changing_in_the_last_cycle": "325 to 350 and 500 to 550 °C", "earlier_cycles_that_did_grow_where_the_last_doesn't,_if_ten_or_more": {"325 °C": 16}, "C left in broken ligands by its first dose": [0.93, 0.89, 0.3, 2.3, 4.3, 4.9, 6.3], "at_400_°C_where_the_cycles_give_no_growth": {"left_on_each_nm2": {"Si*": 15, "C2*": 3.5, "N*": 2.4}, "most_limiting_step": "Hf(N(CH3)2)4* → Hf(N(CH3)2)3* + N(CH3)2*, in the dose and purge of Hf(N(CH3)2)4. Its barrier on the bare face is 0.48 eV. Made ten times faster both ways, it raises the growth a few cycles later from 0.023 to 0.2, the most of 23 tried that pile up no residue. Over the last 20 of 200 more cycles the mean growth is 0.19 with that haste, and 0.019 without."}}, "optB88-vdW": {"outcomes": {"50 to 200 °C": "no growth of HfSi, with solid SiC favoured", "225 °C": "no growth of HfSi, with solid C favoured", "250 °C": "unlimited growth, off the film's composition, with solid C favoured", "275 to 650 °C": "unlimited growth, off the film's composition, with solid C favoured; the precursor by itself deposits more if its residues can form HfC"}, "°C": [100, 150, 200, 250, 300, 350, 400], "Hf in a cycle": [0, 0, 0.0052, 0.18, 0.61, 0.55, 0.35], "Si in a cycle": [0, 0, 0.01, 0.36, 1.2, 1.1, 0.69], "Hf from the precursor alone, with no sink for its carbon": [0, 0, 0, 0.069, 0.2, 0.25, 0.29], "the same if its residues can form solids": [0, 0, 0, 0.082, 0.98, 0.87, 3.2], "Hf from the precursor alone, if its residues can form solids, and its carbon graphite, with no barrier": [0, 0, 0, 0.077, 0.79, 12, 100], "still_changing_in_the_last_cycle": "275 to 325 °C", "C left in broken ligands by its first dose": [0.33, 0.28, 3.1, 4.3, 5.6, 6.5, 6.6], "at_225_°C_where_the_cycles_give_no_growth": {"left_on_each_nm2": {"Si*": 15, "Hf(CH3NCH2)(N(CH3)2)*": 1.7, "C2*": 0.88, "N*": 0.61}, "most_limiting_step": "Hf(CH3NCH2)(N(CH3)2)* → Hf(N(CH3)2)* + CH3NCH2*, in the dose and purge of SiH4. Its barrier on the bare face is 1.68 eV. Made ten times faster both ways, it raises the growth a few cycles later from 0.037 to 0.15, the most of 19 tried that pile up no residue. Over the last 20 of 200 more cycles the mean growth is 0.12 with that haste, and 0.034 without."}}, "RPBE": {"outcomes": {"50 to 650 °C": "no growth of HfSi"}, "°C": [100, 150, 200, 250, 300, 350, 400], "Hf in a cycle": [0, 0, 0, 0, 0, 0, 0], "Si in a cycle": [0, 0, 0, 0, 0, 0, 0], "Hf from the precursor alone, with no sink for its carbon": [0, 0, 0, 0, 0, 0, 0], "Hf from the precursor alone, if its residues can form solids, and its carbon graphite, with no barrier": [0, 0, 0, 0, 0, 0, 0], "C left in broken ligands by its first dose": [0, 0, 0, 0, 0, 0, 0], "at_400_°C_where_the_cycles_give_no_growth": {"left_on_each_nm2": {"Si*": 15}}}, "rev-vdW-DF2, if every adsorbate crowds every other": {"50 °C": "no growth of HfSi, with solid SiC favoured", "75 to 200 °C": "no growth of HfSi, with solid C favoured", "225 to 250 °C": "no growth of HfSi", "275 to 325 °C": "no growth of HfSi, with solid Si3N4 favoured; the precursor by itself deposits more if its residues can form Hf3N4", "350 to 425 °C": "no growth of HfSi, with solid Si3N4 favoured; the precursor by itself deposits more if its residues can form HfC", "450 to 500 °C": "no growth of HfSi; the precursor by itself deposits more if its residues can form HfC", "525 to 625 °C": "no growth of HfSi", "650 °C": "no growth of HfSi; the precursor by itself deposits more if its residues can form HfC"}}, "one_simulated_cycle": {"about": "Cycle 100 of rev-vdW-DF2's simulation at 250 °C, on each nm². Only the largest amounts are given.", "doses": [{"dose": "Hf(N(CH3)2)4", "gases_given_off_less_taken_up": {"CH3NCH2(g)": 0.52, "H2(g)": 0.35, "Hf(N(CH3)2)4(g)": -0.2, "HCN(g)": 0.0096}, "left_after_its_purge": {"Si*": 15, "C2*": 2.9, "N*": 2.1, "Hf(CH3NCH2)(N(CH3)2)*": 0.6}, "change_in_solids": {"HfSi(s)": 0.11, "HfSi2(s)": -0.052}}, {"dose": "SiH4", "gases_given_off_less_taken_up": {"H2(g)": 0.89, "SiH4(g)": -0.4, "CH3NCH2(g)": 0.26, "HCN(g)": 0.0087}, "left_after_its_purge": {"Si*": 15, "C2*": 2.9, "N*": 2.1, "Hf(CH3NCH2)(N(CH3)2)*": 0.47}, "change_in_solids": {"HfSi2(s)": 0.25, "HfSi(s)": -0.11}}], "atoms_still_piling_up_in_each_cycle": {"C": 0.0083}}, "simulated_window_up_to_400_°C": {"rev-vdW-DF2": "none", "r²SCAN+rVV10": "none", "optB88-vdW": "none", "RPBE": "none", "agreement": "No functional has one.", "rev-vdW-DF2, if every adsorbate crowds every other": "none"}}